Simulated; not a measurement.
{"material": "amorphous Si₂₉Ge₂₁Se₃₉Te₁₁", "family": "infrared chalcogenide glasses", "design": {"base": "Se", "second": "Ge", "second_percent": 21, "third": "Te", "third_percent": 11, "fourth": "Si", "fourth_percent": 29}, "nominal_atomic_percent": {"Ge": 21.0, "Se": 39.0, "Si": 29.0, "Te": 11.0}, "method": "One cell of this glass, which learned potentials quenched from the melt and DFT then relaxed. One cell's values scatter about the glass's. The melts were cooled under a load, which was chosen to bring six trial glasses near their measured densities. So fast a quench leaves more disorder than a real glass has, and the composition may really crystallise or unmix. VASP then calculated the cells in r²SCAN+rVV10 at one k-point, without spin. A cell counts as relaxed if no force is over 0.15 eV/Å. A learned potential proposes how the ions follow a strain or a field, and directions in which it slides are pinned. That can leave one cell's modulus a fifth too high. The moduli are Voigt's averages, an upper bound. Neighbours are counted within 0.4 Å of the sum of their covalent radii but not across four-membered rings, and their means are over the atoms. The mean bond length averages each kind of bond's median. The formation energy is from the elements' crystals and molecules, whose runs had their own cutoff and k-meshes, with no correction. The electrons' responses are plain r²SCAN's. The spectrum is of independent electrons on a finer mesh, with the empty bands raised by HSE06's shift. Tauc's line is fitted where α is 100,000 to 400,000 per cm. The index is at 1550 nm, from that spectrum alone. The index leaves out the defects' absorption, below the Tauc gap or under 0.25 eV in r²SCAN. A nearly gapless cell's index can be a fifth from the others'.", "check_against_measurements": {"summary": "Against measurements on chalcogenide films and glasses, this method's mean error, and its root-mean-square error in a change, were: density 3% low and 4% (32 cases, and 1 with no value); Young's modulus 14% low and 20% (32 cases); index 7% high and 11% (18 cases); dielectric constant κ 4% high and 24% (8 cases, and 2 with no value); Tauc gap 22% low and 29% (27 cases). Over amorphous materials of all sorts, they were 1% high and 2% for 50 bond lengths, and 1% high and 13% for 53 coordination numbers. Between like materials the Tauc gap did no better than predicting no change. There were too few cases to judge dielectric constant κ. No formation energy or thermal conductivity was compared.", "properties": {"density": {"bar": "met", "least_change_taken_as_resolved": "10%"}, "Young's modulus": {"bar": "missed, with an error in a change of 20%, against a bar of 13% and 44% for predicting no change", "least_change_taken_as_resolved": "22%"}, "refractive index": {"bar": "missed, with an error in a change of 11%, against a bar of 3.5% and 22% for predicting no change", "least_change_taken_as_resolved": "13%"}, "mean bond length": {"bar": "missed, with an error in a change of 2.7% among films, against a bar of 2% and 22% for predicting no change", "least_change_taken_as_resolved": "4%"}, "mean coordination number": {"bar": "missed, with an error in a change of 13% (15% among films), against a bar of 10% and 69% for predicting no change", "least_change_taken_as_resolved": "17%"}}, "failed": {"Tauc gap, between like materials": "an error in a change of 29%, against a bar of 9% and 24% for predicting no change"}}, "atoms_in_the_cell": {"Ge": 21, "Se": 39, "Si": 29, "Te": 11}, "density_g_per_cm3": 4.104, "youngs_modulus_gpa": 31.258, "mean_coordination": 2.98, "mean_bond_length_angstrom": 2.433, "formation_energy_ev_per_atom": -0.145, "refractive_index": 2.974, "tauc_gap_ev": 1.324, "bulk_modulus_gpa": 21.947, "shear_modulus_gpa": 12.378, "hse06_gap_between_levels_at_gamma_ev": 1.5, "failures": ["It gave no response to a field. The electrons didn't reach self-consistency."], "structure_from_the_learned_potential": {"cubic_cell_side_angstrom": 14.059, "positions_angstrom": {"Ge": [[12.293, 9.937, 9.433], [8.355, 10.705, 4.193], [9.593, 12.583, 5.302], [11.673, 8.939, 13.154], [1.035, 13.115, 11.151], [0.245, 0.42, 7.201], [7.716, 10.633, 12.334], [12.028, 7.806, 10.992], [2.146, 3.881, 7.2], [4.419, 2.214, 13.515], [5.145, 8.867, 10.369], [8.78, 8.565, 1.514], [13.821, 10.172, 13.773], [9.186, 8.8, 13.21], [6.899, 12.773, 13.891], [4.192, 10.828, 4.592], [1.986, 13.986, 8.955], [12.84, 2.5, 6.363], [5.237, 4.793, 7.987], [4.332, 9.138, 7.979], [4.91, 13.095, 12.342]], "Se": [[5.029, 7.782, 2.805], [4.276, 11.209, 10.734], [8.165, 6.714, 12.396], [4.268, 7.081, 6.738], [0.493, 7.606, 7.174], [3.684, 13.274, 5.513], [1.814, 7.309, 13.969], [7.608, 4.932, 7.078], [8.641, 0.321, 2.643], [10.233, 3.244, 4.382], [2.079, 1.397, 13.813], [11.676, 1.777, 1.146], [10.419, 10.468, 6.509], [0.402, 4.174, 1.687], [0.98, 3.131, 5.104], [10.211, 2.405, 8.237], [13.174, 4.247, 8.181], [4.34, 3.697, 6.053], [1.643, 4.23, 12.092], [6.724, 3.474, 3.738], [11.102, 5.565, 11.486], [2.364, 10.419, 7.482], [12.385, 8.245, 4.175], [10.741, 11.439, 10.685], [4.754, 5.895, 11.876], [12.736, 12.73, 7.886], [8.183, 3.559, 0.54], [2.204, 6.475, 4.024], [11.967, 7.26, 0.838], [8.674, 7.393, 4.891], [2.611, 11.822, 0.767], [5.64, 9.342, 13.556], [0.784, 11.316, 4.083], [6.042, 11.316, 2.753], [8.47, 0.307, 12.835], [0.249, 7.149, 10.619], [11.576, 13.821, 4.476], [1.199, 0.546, 3.106], [10.964, 7.18, 7.593]], "Si": [[7.303, 2.059, 2.044], [12.182, 4.02, 1.262], [11.027, 5.008, 3.117], [9.602, 0.411, 9.205], [7.767, 0.916, 10.759], [3.38, 12.474, 7.71], [6.427, 9.27, 1.776], [5.282, 12.482, 9.04], [9.223, 6.546, 2.823], [5.507, 0.286, 10.373], [12.598, 5.975, 4.554], [2.601, 13.387, 13.089], [7.533, 5.003, 2.235], [2.131, 6.214, 6.346], [8.587, 13.319, 7.423], [0.508, 5.012, 3.794], [6.115, 7.042, 13.297], [0.846, 12.56, 2.107], [12.29, 5.53, 13.452], [10.645, 8.365, 5.636], [10.605, 1.371, 3.137], [1.291, 13.369, 5.049], [7.216, 11.511, 8.208], [0.379, 6.086, 12.603], [12.844, 6.063, 6.906], [8.001, 3.01, 8.135], [11.613, 13.382, 9.819], [3.023, 5.521, 13.308], [5.716, 6.118, 1.376]], "Te": [[3.886, 4.324, 1.327], [12.917, 12.515, 0.638], [7.74, 9.5, 9.742], [0.485, 10.574, 11.112], [10.122, 10.612, 2.253], [6.788, 1.016, 6.942], [5.314, 0.636, 1.472], [3.651, 1.869, 9.666], [13.059, 0.721, 11.325], [7.425, 3.395, 10.553], [6.245, 10.028, 6.33]]}}, "structure_relaxed_by_dft": {"cubic_cell_side_angstrom": 14.028, "positions_angstrom": {"Ge": [[12.307, 9.851, 9.351], [8.314, 10.87, 4.152], [9.671, 12.573, 5.334], [11.653, 8.919, 13.118], [1.07, 13.04, 11.124], [0.29, 0.444, 7.186], [7.688, 10.62, 12.344], [11.911, 7.761, 10.966], [2.163, 3.889, 7.253], [4.436, 2.288, 13.409], [5.181, 8.783, 10.31], [8.721, 8.565, 1.536], [13.795, 10.14, 13.744], [9.163, 8.802, 13.198], [6.897, 12.702, 13.849], [4.139, 10.752, 4.584], [2.02, 13.982, 8.969], [12.841, 2.468, 6.345], [5.257, 4.829, 7.997], [4.386, 9.115, 7.924], [4.897, 12.962, 12.322]], "Se": [[4.923, 7.814, 2.745], [4.26, 11.138, 10.673], [8.128, 6.721, 12.352], [4.302, 7.081, 6.625], [0.486, 7.603, 7.139], [3.73, 13.224, 5.49], [1.742, 7.291, 13.936], [7.623, 4.92, 7.075], [8.637, 0.323, 2.622], [10.24, 3.251, 4.422], [2.114, 1.362, 13.712], [11.608, 1.813, 1.139], [10.329, 10.434, 6.594], [0.37, 4.17, 1.7], [1.026, 3.131, 5.133], [10.186, 2.409, 8.269], [13.165, 4.232, 8.166], [4.359, 3.673, 6.087], [1.598, 4.201, 12.058], [6.661, 3.457, 3.692], [11.021, 5.486, 11.494], [2.39, 10.423, 7.502], [12.297, 8.268, 4.204], [10.768, 11.397, 10.608], [4.701, 5.884, 11.846], [12.738, 12.679, 7.822], [8.143, 3.582, 0.493], [2.205, 6.436, 4.031], [11.893, 7.252, 0.858], [8.56, 7.428, 4.886], [2.623, 11.724, 0.813], [5.591, 9.354, 13.512], [0.777, 11.299, 4.093], [5.92, 11.341, 2.716], [8.483, 0.295, 12.842], [0.182, 7.092, 10.574], [11.638, 13.827, 4.457], [1.228, 0.552, 3.083], [10.885, 7.129, 7.597]], "Si": [[7.309, 2.065, 1.998], [12.124, 4.043, 1.286], [10.971, 5.026, 3.143], [9.602, 0.398, 9.207], [7.78, 0.874, 10.762], [3.415, 12.465, 7.703], [6.37, 9.287, 1.765], [5.323, 12.424, 9.006], [9.166, 6.546, 2.843], [5.53, 0.235, 10.375], [12.551, 5.992, 4.557], [2.597, 13.276, 13.081], [7.492, 5.004, 2.213], [2.137, 6.198, 6.357], [8.605, 13.295, 7.417], [0.494, 4.987, 3.817], [6.077, 7.037, 13.247], [0.855, 12.527, 2.105], [12.217, 5.528, 13.433], [10.548, 8.353, 5.662], [10.595, 1.377, 3.15], [1.32, 13.361, 5.04], [7.264, 11.471, 8.164], [0.323, 6.061, 12.561], [12.792, 6.047, 6.903], [7.976, 3.0, 8.137], [11.629, 13.344, 9.753], [2.964, 5.504, 13.281], [5.668, 6.128, 1.36]], "Te": [[3.869, 4.322, 1.326], [12.939, 12.536, 0.554], [7.771, 9.467, 9.735], [0.514, 10.487, 11.074], [10.082, 10.644, 2.25], [6.786, 1.0, 6.939], [5.322, 0.648, 1.375], [3.719, 1.882, 9.688], [13.07, 0.713, 11.267], [7.352, 3.361, 10.559], [6.302, 9.996, 6.295]]}}, "run_times": ["melt and quench on a learned NEP in LAMMPS, and an anneal on PET-MAD-S 1.6, 6 runs (100 atoms): 1,300 to 1,355 s each on 4 vCPUs (AMD EPYC).", "r²SCAN+rVV10 relaxation in VASP, 6 runs (100 atoms): 334 to 1,159 s each on 16 vCPUs (AMD EPYC, Intel Xeon).", "r²SCAN response to a field in VASP, 3 runs (100 atoms): 1,399 to 3,438 s each on 16 vCPUs (AMD EPYC).", "r²SCAN+rVV10 force constants in VASP, 3 runs (100 atoms): 409 to 553 s each on 16 vCPUs (AMD EPYC, Intel Xeon).", "r²SCAN+rVV10 elastic constants in VASP, 6 runs (100 atoms): 565 to 1,793 s each on 16 vCPUs (AMD EPYC, Intel Xeon).", "HSE06 levels in VASP, 4 runs (100 atoms): 131 to 229 s each on 16 vCPUs (AMD EPYC, Intel Xeon).", "r²SCAN optical spectrum in VASP, 4 runs (100 atoms): 333 to 775 s each on 16 vCPUs (AMD EPYC, Intel Xeon).", "r²SCAN response to a field in VASP, with no result: 5,900 s on 16 vCPUs (AMD EPYC)."]}